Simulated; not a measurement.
{"formula": "Mg3Al8", "space_group": "C2/m", "property": "Bader charges", "method": {"name": "r²SCAN, with Bader's analysis of the density", "program": "our DFT code", "known_error": "In our tests on over 100 crystals, our DFT code's and VASP's mean charges of an element differed by 0.01 e in the median, and by about 0.3 e at most, in perchlorates, where our DFT code's match a calculation with all the electrons."}, "notes": ["Sites are numbered by element in the order of the structure's list, and are given only where an element's atoms differ by 0.05 e or more.", "A Bader charge is not an oxidation state: in a salt it's usually smaller, and in an alloy it also counts how the atoms share the space.", "Our own script averages the atoms' charges, and gives any maximum of the density on a bond between two like atoms of a non-metal or metalloid to those atoms.", "Electrons between the atoms, as in an electride, count as an atom's unless the density has a maximum there."], "structure": {"cell": {"a": 9.272, "b": 4.102, "c": 10.466, "beta": 104.72}, "sites": [["Mg", "2a", 0, 0, 0], ["Mg", "4i", 0.0905, 0, 0.6402], ["Al", "4i", 0.1825, 0, 0.2731], ["Al", "4i", 0.2734, 0, 0.9114], ["Al", "4i", 0.3603, 0, 0.5465], ["Al", "4i", 0.4555, 0, 0.1809]], "relaxed_in": "r²SCAN", "starting_structure": "a calculated one from the Alexandria database"}, "values": {"mean_charges_e": {"Mg": 1.53, "Al": -0.57}, "charges_of_unlike_sites_e": {"Al1": -0.51, "Al2": -0.55, "Al3": -0.75, "Al4": -0.48}, "mean_basin_volumes_Å3": {"Mg": 6.1, "Al": 21.8}}, "ground_state": {"method": "r²SCAN", "program": "our DFT code", "energy_above_hull_meV_per_atom": 35, "magnetic_order": "none"}, "run_times": {"this_property": ["Our DFT code, r²SCAN single point with Bader charges (11 atoms, 540 k-points): 10 s on 16 vCPUs (AMD EPYC)."]}}